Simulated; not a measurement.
{"property": "capture of carriers at a defect's level", "host": "wurtzite GaN", "formula": "GaN", "space_group": "P6_3mc", "defect": "In on a site of Ga next to Mn on a site of Ga", "symbol": "In_Ga–Mn_Ga", "level": "(+1/0)", "series": ["Capture at the levels of In_Ga–Mn_Ga in wurtzite GaN", "Capture at the (+1/0) level of In_Ga in wurtzite GaN, alone and with a neighbouring defect", "Capture at the (+1/0) level of Mn_Ga in wurtzite GaN, alone and with a neighbouring defect"], "method": "Every value is calculated by DFT, and not measured, in our plane-wave PAW DFT code. Each is under its method's name: the screened hybrid HSE06; DD-r²SCAN, which is r²SCAN with a share of 1/ε∞ = 0.184 of unscreened exact exchange; the middle-range hybrid HISS; or plain r²SCAN, whose gap is too narrow. The cell has 156 sites, on r²SCAN's lattice, with one mean-value k-point and smooth cutoffs centred on 480 eV (HSE06 and HISS) and 510 eV (DD-r²SCAN and r²SCAN). Each charge's start came from a search of many sites, shapes and spins in r²SCAN and HSE06, on an earlier build. HSE06 relaxed those starts. To find two states that a downhill path joins, one charge's structure is then given the other charge and relaxed. Each method relaxed both states at those spins, and followed each along the line through the minima, with closed shells kept unpolarised. Lower electronic states were searched for at both minima's structures, and not at the other points. The points take a looser SCF tolerance than the default, which moved a test's energy by under 0.2 meV. Where the carrier leaves its orbital on the defect, the difference of the two curves is extended as a straight line. Levels have Kumagai and Oba's correction (Phys. Rev. B 89, 195205), and count from that method's own band edges. The ions beyond the cell are added, as a second vibration that a point charge displaces, to the relaxation energies, Huang–Rhys factors, light, barriers and cross-sections. Cross-sections follow Alkauskas, Yan and Van de Walle (Phys. Rev. B 90, 075202), on each method's anharmonic curves. All take HSE06's electron–phonon coupling with the bands within 26 meV of the edge, uncorrected for the cell's charge, and a point charge's Sommerfeld factor at HSE06's harmonic mean mass. That analysis is by our own code. There is no spin–orbit coupling, dispersion term, vibrational entropy or narrowing of the gap by vibrations.", "lab_check": {"result": "This kind missed most of the marks that were set before it was compared with measurements. Only its levels passed. The figures are HSE06's, mostly for Si, Ge and GaN, and no gate oxide or silicon nitride was checked.", "levels": "Passed in HSE06 and DD-r²SCAN, and missed in the other two. 55 of 57 were found, and missed by 0.13 eV on average (10% of the gap), and by up to 0.67. DD-r²SCAN's missed by 0.13, HISS's by 0.18 and r²SCAN's by 0.28. Differences within a host missed by 0.14 eV, which is 90% of their mean size, though those over 0.2 eV had the right sign in 93% of pairs. The only three in oxides (Ga₂O₃ and ZnO) were all about 0.4 eV too shallow (34 to 71% of their depth). HSE06's gaps of GaN and AlN are 8% too narrow, and the other hybrids' 5 to 16% too wide. Oxides' gaps may be further off.", "relaxation_energies": "Missed. 20 were too large by 0.17 eV on average (53% of the measured mean), as an offset and not a factor, and the other hybrids' were larger still. In GaN about 0.07 eV of that comes from how the measured ones are defined. Changes within a host were good to 28%, and those over 0.1 eV had the right sign in 96% of pairs. Ten phonon energies were 37% too low, largely as they leave out the ions beyond the cell.", "light": "Missed. All 16 energies were too low, by 0.45 eV on average (17%; DD-r²SCAN's missed by 12% and HISS's by 11%) and by up to 1.3 in ZnO, though changes over 0.2 eV within a host all had the right sign. Ten widths in GaN were within 11% on average, but their order was unreliable.", "cross_sections": "Missed badly. 30 of 44 got a value. The 16 that release under three times their relaxation energy were off by a median factor of 10, and by up to 10⁵. The other 14 were off by a median factor of about 6,000, and by up to 10¹⁰ or more, nearly all too low, as were all 7 at attractive centres.", "barriers": "Missed. The cross-sections' own had a value for only 11, which missed by 0.02 eV on average, or as much as their size. Of the 16 classical barriers on the curves, 8 were under 0.1 eV, and the rest were 0.12 to 2.3 eV. So a high barrier or a small cross-section here doesn't show that the real capture is slow."}, "known_error": "A random sample, of 69 levels of 25 defects, was repeated in HSE06 in a cell about twice as large, at one k-point. In gaps over 2 eV the levels moved by 0.3% of the gap on average, the relaxation energies by 1.5% of their mean and the barriers by 5% of theirs. In narrower gaps those were 1.3%, 7% and 27%, the last mostly in a few cases. Cross-sections typically moved under twofold, but at worst by over 10⁵ (in Ge). By the later, fuller set of those repeats, about one in nine distances between the minima, and one in seven Huang–Rhys factors, moved by 10% or more. Searching 26 crossings in all coordinates changed their barriers by about 20% of their mean, and lowered 5 by over 0.1 eV. In a small cell, VASP's HSE06 repeated 172 sums of the two relaxation energies to 0.3% of their mean in the wider gaps, and to 0.5% in the narrower. In one more it ended in another electronic state, and was 55% higher. A barrier that rests on an extended curve is rough. Searching 61 defects again, with three times the random moves, found a lower state at 7 of their 183 stable charges (4%).", "definitions": "Q is the mass-weighted distance along the straight line from the higher charge's minimum (x = 0) to the lower's (x = 1). A charge's relaxation energy is its energy at the other's structure above its own minimum. Its phonon energy is from the cell's curvature along Q about that minimum, and its Huang–Rhys factor counts the phonons in its relaxation. A barrier on the curves is the least classical energy at which the two states meet, with the carrier at its band's edge. Tunnelling or a crossing off the line can make a real activation energy far lower, and a repulsive centre's field adds to it. Marcus's is (released − λ)²/4λ, for the mean relaxation energy λ, where the two are within twofold. A capture is inverted if it releases more than the final charge's relaxation energy. Light's energies are vertical ones, between the level and that band's edge. They're given where they lie in the gap and both charges keep the carrier on the defect, and don't show that it glows. A width is at half height, for a Gaussian. It takes one vibration along the line for all those in the cell, and so is narrower than they would give wherever soft and stiff ones both take part. A cross-section is for direct capture by many phonons alone, into one final structure, and is the coefficient over √(3kT/m), with the density-of-states mass. It leaves out capture through excited or hydrogen-like states, other vibrations, Auger capture and light, so a real one can be far larger. The carrier is taken to be in its band, though many oxides trap holes by themselves. A host's atom between the sites, with an empty site beside it, has sometimes just swung aside by about 1 Å, with its bonds whole. A small v is a vacancy.", "notes_with_values_in_HSE06_unless_they_name_another_method": ["Some of these results are doubtful; see the notes after them."], "band_gap_eV": {"HSE06": 3.21, "DD-r²SCAN": 3.69, "HISS": 4.06, "r²SCAN": 2.36}, "level_above_valence_band_eV": {"HSE06": 0.84, "DD-r²SCAN": 1.01, "HISS": 0.83, "r²SCAN": 0.79}, "distance_between_the_minima_u½Å": {"HSE06": 1.31, "DD-r²SCAN": 1.31, "HISS": 1.32, "r²SCAN": 1.28}, "longest_move_of_an_atom_Å": {"HSE06": 0.14, "DD-r²SCAN": 0.14, "HISS": 0.14, "r²SCAN": 0.13}, "part_of_each_relaxation_energy_from_ions_beyond_the_cell_eV": 0.14, "states": [{"charge": 1, "net_spin_μB": 3, "structure_in_HSE06": "One In lies on a 4-fold site of Ga, with 4 N at 2.09 to 2.16 Å. One Mn lies on a 4-fold site of Ga, with 4 N at 1.84 to 1.91 Å. Those two atoms are 3.24 Å apart.", "relaxation_energy_eV": {"HSE06": 0.58, "DD-r²SCAN": 0.56, "HISS": 0.58, "r²SCAN": 0.53}, "phonon_energy_meV": {"HSE06": 49, "DD-r²SCAN": 49, "HISS": 49, "r²SCAN": 47}, "Huang_Rhys_factor": {"HSE06": 10.0, "DD-r²SCAN": 10.0, "HISS": 10.0, "r²SCAN": 9.8}}, {"charge": 0, "net_spin_μB": 4, "structure_in_HSE06": "One In lies on a 4-fold site of Ga, with 4 N at 2.10 to 2.14 Å. One Mn lies on a 4-fold site of Ga, with 4 N at 1.92 to 2.03 Å. Those two atoms are 3.18 Å apart.", "relaxation_energy_eV": {"HSE06": 0.7, "DD-r²SCAN": 0.7, "HISS": 0.74, "r²SCAN": 0.62}, "phonon_energy_meV": {"HSE06": 50, "DD-r²SCAN": 50, "HISS": 52, "r²SCAN": 48}, "Huang_Rhys_factor": {"HSE06": 13.0, "DD-r²SCAN": 13.0, "HISS": 13.0, "r²SCAN": 12.0}}], "electron_capture": {"reaction": "In_Ga–Mn_Ga(+1) + e⁻ → In_Ga–Mn_Ga(0)", "centre": "attractive", "energy_released_eV": {"HSE06": 2.37, "DD-r²SCAN": 2.68, "HISS": 3.23, "r²SCAN": 1.58}, "barrier_rests_on_an_extended_curve_in": "HSE06, DD-r²SCAN, HISS and r²SCAN", "Marcus's_barrier_eV": {"HSE06": 1.18, "DD-r²SCAN": 1.68, "HISS": "over 2.5", "r²SCAN": 0.43}, "emitted_light_eV": {"HSE06": 1.67, "DD-r²SCAN": 1.99, "HISS": 2.49, "r²SCAN": 0.96}, "its_width_at_0_K_eV": {"HSE06": 0.5, "DD-r²SCAN": 0.5, "HISS": 0.53, "r²SCAN": 0.46}, "absorbed_light_that_frees_the_carrier_eV": {"HSE06": 2.94, "DD-r²SCAN": 3.25, "HISS": 3.81, "r²SCAN": 2.11}, "doubts_on_the_cross_section": "In HSE06 the capture releases over three times its relaxation energy, where one vibration gives far too little, and other routes usually take over. The coupling along the line is very weak, as it is where symmetry forbids it, so other vibrations, or a band just past the edge, may carry the capture. An attractive centre often captures much faster through its hydrogen-like states.", "direct_multiphonon_cross_section_at_300_K_cm²": {"HSE06": 1.2e-23, "DD-r²SCAN": "under 1e-24", "HISS": "under 1e-24", "r²SCAN": 9.7e-20}, "in_HSE06": {"coupling_eV_per_u½Å": 0.0021, "coupling_taken_at": "In_Ga–Mn_Ga(0)", "Sommerfeld_factor_at_300_K": 7.4, "coefficient_at_300_K_cm³_per_s": 3.1e-16, "cross_section_cm²": {"150 K": 4.1e-24, "450 K": 6.7e-23}, "its_activation_energy_near_300_K_eV": 0.09}}, "hole_capture": {"reaction": "In_Ga–Mn_Ga(0) + h⁺ → In_Ga–Mn_Ga(+1)", "centre": "neutral", "energy_released_eV": {"HSE06": 0.84, "DD-r²SCAN": 1.01, "HISS": 0.83, "r²SCAN": 0.79}, "barrier_rests_on_an_extended_curve_in": "r²SCAN", "barrier_on_the_curves_eV": {"HSE06": 0.04, "HISS": 0.04, "r²SCAN": 0.04}, "Marcus's_barrier_eV": {"HSE06": 0.02, "DD-r²SCAN": 0.06, "HISS": 0.01, "r²SCAN": 0.02}, "emitted_light_eV": {"HSE06": 0.27, "DD-r²SCAN": 0.44, "HISS": 0.25, "r²SCAN": 0.26}, "absorbed_light_that_frees_the_carrier_eV": {"HSE06": 1.54, "DD-r²SCAN": 1.7, "HISS": 1.57, "r²SCAN": 1.41}, "direct_multiphonon_cross_section_at_300_K_cm²": {"HSE06": 1.2e-14, "DD-r²SCAN": 2.7e-15, "HISS": 1.4e-14, "r²SCAN": 1.3e-14}, "its_range_among_the_hybrids_in_decades": 0.7, "in_HSE06": {"coupling_eV_per_u½Å": 0.065, "coupling_taken_at": "In_Ga–Mn_Ga(+1)", "Sommerfeld_factor_at_300_K": 1.0, "coefficient_at_300_K_cm³_per_s": 1.2e-07, "cross_section_cm²": {"150 K": 1.5e-14, "450 K": 1.2e-14}, "its_activation_energy_near_300_K_eV": -0.01}}, "agreement_between_methods": {"the_level_lies": {"in the gap's lower half": "HSE06, DD-r²SCAN, HISS and r²SCAN"}, "the_lower_barrier_on_the_curves_is": {"the hole's": "HSE06, DD-r²SCAN, HISS and r²SCAN"}, "the_electron's_capture_is": {"inverted": "HSE06, DD-r²SCAN, HISS and r²SCAN"}, "the_hole's_capture_is": {"inverted": "HSE06, DD-r²SCAN, HISS and r²SCAN"}, "range_of_λ_among_the_hybrids_as_percent_of_its_mean": 5}, "atoms_in_HSE06": {"orbital_that_takes_the_carrier": "By Löwdin's projections at x = 0.5 and one k-point, which can make like atoms differ, it has 38% on Mn1 (mostly d), 26% on N2 (mostly p) and 11% on N1 (mostly p), and 3% on the half of the atoms that is furthest from the defect.", "bonds_and_near_distances_that_change_most_Å_from_+1_to_0": ["N2–Mn1 1.884 → 2.032", "Ga1–N2 2.025 → 1.939", "Ga2–N2 2.021 → 1.945", "N1–Mn1 1.844 → 1.917", "N3–Mn1 1.899 → 1.963", "N1–Ga3 1.992 → 1.933"], "columns": "atom | place at x = 0, in Å from the defect's middle | move to x = 1, in Å | moments at x = 0 and 1, in μB | Bader charges likewise", "nearest_atoms": ["In1 | -0.81 -0.47 1.31 | 0.03 0.02 -0.03 | 0.01 0.01 | 1.60 1.58", "Mn1 | 0.81 0.47 -1.31 | 0.01 0.00 0.02 | 2.92 3.65 | 1.66 1.56", "N1 | 0.92 0.54 0.53 | 0.05 0.02 0.09 | -0.05 -0.01 | -1.49 -1.58", "N2 | -0.74 -0.45 -1.84 | -0.11 -0.04 -0.07 | -0.06 0.07 | -1.54 -1.71", "N3 | 2.34 -0.52 -1.88 | 0.07 -0.01 0.00 | 0.02 0.04 | -1.60 -1.66", "N4 | 0.74 2.30 -1.87 | 0.01 0.05 -0.01 | 0.04 0.04 | -1.63 -1.67", "N5 | -0.81 -2.46 0.65 | 0.00 0.01 -0.01 | 0.00 0.00 | -1.66 -1.67", "N6 | -2.53 0.53 0.65 | 0.00 0.00 -0.01 | 0.00 0.00 | -1.66 -1.67", "N7 | -0.81 -0.47 3.42 | 0.00 0.00 -0.01 | 0.00 0.00 | -1.66 -1.67", "Ga1 | -0.80 -0.47 -3.87 | -0.03 -0.01 0.02 | 0.01 0.01 | 1.68 1.69", "Ga2 | -2.44 0.49 -1.27 | 0.00 -0.03 -0.03 | 0.01 0.01 | 1.69 1.69", "Ga3 | 2.43 -0.49 1.31 | 0.01 0.02 0.02 | 0.01 0.01 | 1.69 1.69"]}, "curves_in_HSE06": {"columns": "x | Q in u½Å | the cell's energy in eV above its own minimum, of In_Ga–Mn_Ga(+1) | of In_Ga–Mn_Ga(0). Brackets mark a point that the curve leaves out, as one charge's electrons are changing their state there or before it, and a dash one that wasn't obtained.", "points": ["-2.03 | -2.66 | 2.624 | –", "-1.54 | -2.02 | 1.422 | –", "-1.05 | -1.37 | 0.623 | (2.384)", "-0.54 | -0.71 | 0.158 | 1.361", "0.00 | 0.00 | 0.000 | 0.553", "0.25 | 0.33 | 0.030 | 0.307", "0.50 | 0.66 | 0.116 | 0.134", "0.75 | 0.99 | 0.253 | 0.033", "1.00 | 1.31 | 0.433 | 0.000", "1.51 | 1.99 | 0.910 | 0.133", "2.10 | 2.75 | (1.546) | 0.587", "2.71 | 3.56 | – | 1.385", "3.38 | 4.45 | – | 2.581"]}, "host_crystal": {"primitive_cell_Å": ["3.1839 0.0000 0.0000", "-1.5920 2.7574 0.0000", "0.0000 0.0000 5.1846"], "supercell_matrix": [[3, -1, 1], [-2, -3, 2], [1, -2, -2]], "nearest_image_Å": 12.6, "means_over_directions_in_r²SCAN": {"optical_permittivity": 5.43, "static_permittivity": 9.95, "mean_longitudinal_optical_phonon_meV": 91}, "masses_of_one_band_and_valley_in_HSE06": {"electron": {"density_of_states": 0.2, "harmonic_mean": 0.2}, "hole": {"density_of_states": 1.4, "harmonic_mean": 0.51}}}, "notes_on_the_results": {"notes_with_values_in_HSE06_unless_they_name_another_method": ["This In_Ga–Mn_Ga(+1) lies 0.03 eV above the lowest that was found at that charge. The level between the two charges' lowest states is at 0.87 eV from the valence band's edge."]}, "run_times": ["HSE06 relaxation and search for lower electronic states in our DFT code, 3 runs (156 atoms): 38 to 49 s each on one H100.", "HSE06 in our DFT code: both charges' relaxations, the points of both curves, and the searches for lower electronic states (156 atoms): 275 s on one H100.", "HSE06 relaxation of the perfect supercell, and band edges in the primitive cell, in our DFT code (156 atoms): 19 s on one H200.", "HSE06 electron–phonon couplings with the band edges in our DFT code (156 atoms): 185 s on one H100.", "DD-r²SCAN in our DFT code: both charges' relaxations, the points of both curves, and the searches for lower electronic states (156 atoms): 329 s on one H100.", "DD-r²SCAN relaxation of the perfect supercell, and band edges in the primitive cell, in our DFT code (156 atoms): 17 s on one H200.", "HISS in our DFT code: both charges' relaxations, the points of both curves, and the searches for lower electronic states (156 atoms): 381 s on one H100.", "HISS relaxation of the perfect supercell, and band edges in the primitive cell, in our DFT code (156 atoms): 28 s on one H200.", "r²SCAN in our DFT code: both charges' relaxations, the points of both curves, and the searches for lower electronic states (156 atoms): 2,064 s on 32 vCPUs (Intel Xeon 6975P-C).", "r²SCAN relaxation of the perfect supercell, and band edges in the primitive cell, in our DFT code (156 atoms): 12 s on one H200."]}